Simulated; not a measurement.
{"material": "amorphous SiO₂/largely crystalline HfO₂ with an oxide layer of 75% Zr and 25% Nd", "family": "dipole layers between amorphous silica and largely crystalline hafnia", "design": {"dopant": "Zr", "codopant": "Nd", "share": 25}, "added_cations_1e14_per_cm2": {"Nd": 1.81, "Zr": 5.44}, "method": "Learned potentials made this structure. NEP89 quenched the two films, and PET-MAD relaxed them, and then, with every mass set to 25 u, melted the middle of the stack at 5000 K, held it at 3200 K for 4.5 ps, cooled it to 1400 K in 9 ps and then to 100 K, and relaxed it. r²SCAN in our DFT code at 500 eV (PAW, Γ point, dipole correction) then relaxed it for up to 12 steps, towards 0.12 eV/Å. Atoms tagged 0 stayed where the potentials put them, and those tagged 2 moved as one body. The undoped stacks' and crystalline oxides' values were calculated beforehand in our DFT code, with the same PAW files. A threshold shift is the vacuum step of a blank, which is the same stack with a layer of HfO₂, less this stack's. The learned potential is poor for open 4f shells, so it melted La in place of Nd, and only the DFT relaxation tells the two apart. There Nd is trivalent, with its 4f electrons held in the core, so their levels are left out of the gap.", "check_against_measurements": "This method missed its check: for six elements, differences between mean shifts were 0.32 V off, where 0.25 was allowed and predicting no change gives 0.44. That supports a large change's direction, and not its size. The other quantities are unchecked. No measured shift was compared for Nd. No measured shift was compared for Zr.", "limits": "There is no silicon channel, gate metal or fixed charge, and the layer was put at the interface by hand. The potentials have no explicit long-range electrostatics. PET-MAD's energies favour large dipoles more than r²SCAN's do, so it probably exaggerates differences between layers. The slab's free faces can set its gap. The melt's height is fixed by an assumed volume for each oxide, which the added thickness mostly repeats.", "note": "This is one small glass. Its step scatters from glass to glass by 0.6 to 1.2 V, depending on the layer, so only the mean of many is a prediction. A state's shares are as our DFT code divides it among the atoms, and another division would give other shares.", "caution": "Some of these results are doubtful; see the notes after them.", "zero_of_the_shifts": "The blank only adds HfO₂ to HfO₂, which should shift nothing, yet its vacuum step lies 0.26 ± 0.05 V from that of the stack with no layer, for an unknown cause. So the zero of these shifts is unsure by about that much, and those from the blank were mostly more negative than the measured ones. This layer's mean shift is negative from the blank and positive from the stack with no layer, so the calculation doesn't show which way it moves a threshold.", "threshold_shift_of_all_cells_V": {"mean": -0.208, "standard_error": 0.073, "cells": 128, "mean_from_the_stack_with_no_layer": 0.056}, "r2SCAN": {"vacuum_step_hafnia_less_silica_eV": -0.69, "slab_gap_eV": 4.395, "highest_filled_state_shares": {"O": 0.94, "Si": 0.0, "Hf": 0.06, "Zr": 0.0, "Nd": 0.0}, "lowest_empty_state_shares": {"O": 0.36, "Si": 0.01, "Hf": 0.11, "Zr": 0.52, "Nd": 0.01}, "threshold_shift_V": -0.577, "largest_force_left_eV_per_angstrom": 0.068, "dopants": {"Nd": {"effective_coordination_number": 4.1, "oxygen_bond_angstrom": 2.313, "share_of_its_oxygens_on_Si": 0.57, "share_of_its_oxygens_on_Hf": 0.43}, "Zr": {"effective_coordination_number": 5.02, "oxygen_bond_angstrom": 2.065, "share_of_its_oxygens_on_Si": 0.48, "share_of_its_oxygens_on_Hf": 0.52}}, "Si_O_Si_bridges": 39, "oxygens_on_one_Si": 17, "O_O_bonds": 0}, "structure_from_the_learned_potentials": {"cell_angstrom": [10.5, 10.5, 29.0], "elements": "O O Si O O O O O O Si Si O Si Si Si O O O Si O O O Si O O O Si Si O O Si O O O Si O Si O O Si O O O O O Si O Si O Si Si O O Si Si Si O O O O O Si O O O O Si Si O O O O Hf O O Hf Hf O O Hf O O O Hf O O O O O O O O O Hf O O O Hf Hf O O Hf O Hf O O Hf O Hf O Hf O O O Hf O Hf Hf O O O O O Hf Hf O Hf Hf Hf Hf O O O O O O Hf O O O O Hf O O O O O Zr Zr Zr O O O O O O O O Nd Zr O Zr O Nd O Zr O", "tags": "01111011100000101111101111100001011011100010001001100011011011101101010121122121111122211211222211222111122221212111122222112112111111221122222211111111111111111111111", "positions_angstrom": [[4.499, 5.243, 7.895], [2.067, 2.741, 9.502], [1.078, 4.356, 12.815], [6.119, 6.404, 14.996], [1.136, 8.603, 9.661], [5.368, 9.921, 7.725], [1.317, 5.932, 12.697], [8.87, 1.471, 11.508], [7.811, 3.965, 10.879], [0.792, 3.009, 8.546], [7.914, 2.068, 6.271], [8.447, 5.785, 8.405], [2.76, 0.124, 5.531], [0.438, 2.083, 5.761], [8.825, 6.606, 9.696], [2.792, 8.955, 5.117], [9.958, 5.58, 10.298], [9.227, 8.068, 9.16], [9.356, 4.169, 10.812], [7.78, 6.768, 10.894], [9.722, 8.859, 11.582], [0.823, 3.657, 5.376], [2.382, 2.283, 11.044], [6.015, 1.052, 9.722], [5.511, 6.79, 9.73], [9.969, 0.105, 9.584], [8.09, 1.274, 12.914], [3.788, 9.513, 7.918], [1.086, 4.467, 7.827], [6.609, 2.054, 5.266], [2.963, 7.455, 5.948], [3.846, 7.292, 14.198], [4.731, 3.863, 5.641], [4.267, 4.502, 10.322], [4.256, 5.802, 9.399], [4.02, 1.155, 5.112], [2.577, 8.206, 10.27], [8.332, 7.761, 13.773], [1.07, 1.301, 11.308], [8.201, 5.135, 6.948], [9.337, 1.757, 5.518], [6.716, 5.608, 6.379], [8.426, 10.282, 13.395], [8.079, 3.522, 6.975], [2.84, 0.066, 7.15], [6.01, 0.874, 8.141], [2.297, 3.478, 12.152], [5.057, 2.26, 5.799], [9.622, 5.495, 6.177], [10.131, 1.337, 10.589], [6.269, 7.312, 11.061], [3.342, 8.028, 7.425], [1.396, 0.926, 5.071], [5.08, 5.308, 6.366], [9.24, 8.909, 13.146], [9.145, 1.918, 15.486], [7.493, 1.018, 7.462], [4.675, 0.204, 18.002], [4.585, 4.641, 13.752], [1.676, 6.366, 5.965], [2.946, 6.718, 9.73], [5.03, 6.207, 13.852], [10.014, 2.847, 9.664], [4.261, 6.503, 5.568], [3.584, 9.385, 9.581], [8.692, 2.361, 13.955], [0.707, 5.04, 6.315], [10.154, 9.047, 10.034], [0.707, 1.94, 7.343], [2.506, 8.328, 11.856], [5.08, 1.998, 7.412], [10.497, 0.986, 15.438], [9.068, 4.67, 22.39], [5.586, 10.058, 20.263], [3.492, 2.51, 18.841], [3.817, 2.083, 23.496], [7.317, 2.084, 23.498], [5.195, 2.973, 16.696], [5.566, 6.032, 23.871], [4.324, 9.425, 14.939], [2.097, 0.072, 20.198], [5.664, 7.434, 19.908], [7.292, 7.575, 17.884], [8.881, 8.966, 18.386], [0.313, 8.806, 22.114], [9.07, 3.228, 23.92], [3.816, 8.806, 22.111], [1.116, 6.743, 15.389], [5.587, 2.165, 20.117], [3.821, 6.084, 21.912], [0.622, 2.473, 18.738], [9.058, 4.87, 20.23], [7.311, 8.804, 22.113], [9.061, 9.918, 22.397], [7.315, 6.086, 21.912], [9.062, 0.784, 23.87], [1.94, 4.864, 20.276], [0.333, 6.253, 19.861], [5.564, 9.922, 22.4], [7.321, 3.555, 22.104], [2.066, 3.225, 23.914], [0.249, 0.804, 19.74], [9.003, 2.105, 19.929], [5.476, 3.646, 18.674], [7.284, 4.797, 18.31], [0.317, 6.086, 21.911], [5.569, 4.672, 22.389], [5.566, 0.787, 23.877], [0.314, 7.329, 23.5], [2.1, 4.032, 16.576], [3.815, 7.33, 23.5], [7.312, 10.22, 18.26], [9.061, 8.474, 23.925], [5.681, 4.918, 20.296], [8.973, 3.561, 18.524], [9.162, 7.407, 19.63], [7.298, 6.223, 19.728], [0.315, 2.082, 23.494], [2.065, 6.03, 23.867], [3.819, 3.554, 22.102], [2.065, 0.783, 23.867], [0.313, 0.835, 21.911], [0.189, 5.082, 18.133], [7.272, 1.031, 19.838], [7.312, 7.33, 23.501], [0.146, 10.06, 18.057], [2.096, 3.847, 18.529], [2.065, 9.917, 22.395], [5.581, 8.816, 18.33], [3.748, 6.599, 19.66], [5.88, 9.18, 16.175], [9.053, 10.095, 20.216], [2.346, 9.286, 15.3], [8.937, 5.752, 15.861], [3.823, 0.835, 21.913], [2.065, 8.473, 23.923], [3.97, 0.839, 19.801], [4.55, 0.916, 15.226], [7.312, 0.836, 21.914], [0.317, 3.555, 22.1], [5.562, 8.476, 23.929], [2.069, 4.669, 22.389], [9.065, 6.032, 23.869], [5.568, 3.23, 23.915], [9.449, 3.16, 16.496], [0.995, 3.91, 14.35], [10.233, 3.813, 12.09], [1.84, 7.592, 13.677], [0.476, 9.676, 15.957], [5.277, 0.097, 11.435], [3.888, 5.048, 18.406], [7.18, 2.325, 18.201], [6.265, 8.901, 11.106], [3.907, 7.887, 18.125], [1.876, 7.402, 19.762], [7.873, 1.031, 15.905], [9.29, 8.625, 16.404], [3.806, 1.619, 11.327], [5.682, 3.677, 11.695], [0.318, 5.063, 15.952], [6.512, 1.427, 12.542], [6.044, 1.078, 16.658], [5.647, 6.482, 12.336], [3.475, 3.053, 15.1], [4.616, 9.762, 13.078], [7.775, 7.247, 15.678], [0.177, 8.944, 13.936]]}, "structure_after_r2SCAN": {"cell_angstrom": [10.5, 10.5, 29.0], "elements": "O O Si O O O O O O Si Si O Si Si Si O O O Si O O O Si O O O Si Si O O Si O O O Si O Si O O Si O O O O O Si O Si O Si Si O O Si Si Si O O O O O Si O O O O Si Si O O O O Hf O O Hf Hf O O Hf O O O Hf O O O O O O O O O Hf O O O Hf Hf O O Hf O Hf O O Hf O Hf O Hf O O O Hf O Hf Hf O O O O O Hf Hf O Hf Hf Hf Hf O O O O O O Hf O O O O Hf O O O O O Zr Zr Zr O O O O O O O O Nd Zr O Zr O Nd O Zr O", "tags": "01111011100000101111101111100001011011100010001001100011011011101101010121122121111122211211222211222111122221212111122222112112111111221122222211111111111111111111111", "positions_angstrom": [[4.499, 5.243, 7.895], [2.091, 2.715, 9.472], [1.192, 4.321, 12.824], [6.277, 6.293, 15.004], [1.225, 8.576, 9.715], [5.368, 9.921, 7.725], [1.428, 5.9, 12.702], [8.95, 1.456, 11.53], [7.866, 3.962, 10.939], [0.792, 3.009, 8.546], [7.914, 2.068, 6.271], [8.447, 5.785, 8.405], [2.76, 0.124, 5.531], [0.438, 2.083, 5.761], [8.904, 6.581, 9.686], [2.792, 8.955, 5.117], [10.02, 5.532, 10.271], [9.342, 8.034, 9.157], [9.413, 4.154, 10.863], [7.894, 6.786, 10.906], [9.808, 8.83, 11.602], [0.823, 3.657, 5.376], [2.448, 2.268, 11.011], [6.048, 1.032, 9.726], [5.621, 6.696, 9.736], [10.04, 0.077, 9.599], [8.167, 1.239, 12.93], [3.788, 9.513, 7.918], [1.086, 4.467, 7.827], [6.609, 2.054, 5.266], [2.963, 7.455, 5.948], [4.004, 7.21, 14.184], [4.731, 3.863, 5.641], [4.348, 4.432, 10.316], [4.331, 5.748, 9.426], [4.02, 1.155, 5.112], [2.67, 8.184, 10.31], [8.442, 7.716, 13.798], [1.14, 1.291, 11.315], [8.201, 5.135, 6.948], [9.337, 1.757, 5.518], [6.716, 5.608, 6.379], [8.518, 10.244, 13.398], [8.079, 3.522, 6.975], [2.84, 0.066, 7.15], [6.01, 0.874, 8.141], [2.379, 3.48, 12.087], [5.057, 2.26, 5.799], [9.622, 5.495, 6.177], [10.2, 1.312, 10.602], [6.357, 7.238, 11.067], [3.342, 8.028, 7.425], [1.396, 0.926, 5.071], [5.08, 5.308, 6.366], [9.345, 8.869, 13.17], [9.248, 1.839, 15.506], [7.493, 1.018, 7.462], [4.837, 0.052, 18.081], [4.743, 4.533, 13.753], [1.676, 6.366, 5.965], [3.053, 6.7, 9.775], [5.181, 6.112, 13.862], [10.049, 2.828, 9.691], [4.261, 6.503, 5.568], [3.634, 9.377, 9.585], [8.766, 2.313, 13.994], [0.707, 5.04, 6.315], [10.238, 9.02, 10.057], [0.707, 1.94, 7.343], [2.649, 8.318, 11.897], [5.08, 1.998, 7.412], [10.593, 0.9, 15.429], [9.255, 4.505, 22.456], [5.767, 9.904, 20.324], [3.654, 2.355, 18.927], [4.004, 1.918, 23.562], [7.504, 1.919, 23.564], [5.358, 2.86, 16.769], [5.753, 5.867, 23.937], [4.453, 9.349, 14.984], [2.268, -0.076, 20.261], [5.88, 7.291, 19.969], [7.474, 7.443, 17.914], [9.058, 8.824, 18.434], [0.5, 8.642, 22.18], [9.256, 3.063, 23.986], [4.003, 8.641, 22.178], [1.309, 6.604, 15.408], [5.761, 2.014, 20.192], [4.008, 5.919, 21.978], [0.782, 2.334, 18.817], [9.252, 4.708, 20.29], [7.498, 8.64, 22.179], [9.248, 9.754, 22.464], [7.502, 5.921, 21.978], [9.249, 0.619, 23.936], [2.118, 4.692, 20.339], [0.54, 6.099, 19.927], [5.751, 9.757, 22.467], [7.508, 3.391, 22.17], [2.253, 3.06, 23.98], [0.422, 0.654, 19.802], [9.17, 1.943, 19.993], [5.653, 3.498, 18.75], [7.476, 4.651, 18.38], [0.504, 5.921, 21.977], [5.756, 4.507, 22.455], [5.752, 0.622, 23.943], [0.5, 7.164, 23.567], [2.255, 3.844, 16.619], [4.002, 7.165, 23.566], [7.492, 10.078, 18.305], [9.248, 8.309, 23.991], [5.85, 4.786, 20.354], [9.161, 3.402, 18.596], [9.363, 7.247, 19.658], [7.503, 6.072, 19.788], [0.502, 1.918, 23.56], [2.251, 5.865, 23.933], [4.006, 3.389, 22.168], [2.252, 0.618, 23.934], [0.5, 0.67, 21.977], [0.384, 4.946, 18.177], [7.441, 0.87, 19.904], [7.498, 7.165, 23.568], [0.291, 9.969, 18.086], [2.271, 3.692, 18.578], [2.251, 9.752, 22.462], [5.758, 8.658, 18.39], [3.962, 6.421, 19.739], [6.015, 9.1, 16.21], [9.236, 9.93, 20.269], [2.472, 9.185, 15.312], [9.13, 5.67, 15.865], [4.009, 0.67, 21.979], [2.251, 8.308, 23.989], [4.141, 0.69, 19.873], [4.614, 0.825, 15.347], [7.499, 0.671, 21.98], [0.504, 3.39, 22.166], [5.749, 8.312, 23.996], [2.255, 4.504, 22.455], [9.252, 5.867, 23.935], [5.754, 3.065, 23.981], [9.582, 3.054, 16.539], [1.172, 3.841, 14.352], [10.304, 3.818, 12.134], [1.97, 7.53, 13.712], [0.606, 9.609, 15.986], [5.326, 0.055, 11.439], [4.059, 4.889, 18.467], [7.339, 2.17, 18.271], [6.26, 8.827, 11.134], [4.108, 7.704, 18.19], [2.088, 7.235, 19.842], [7.986, 0.94, 15.932], [9.455, 8.516, 16.441], [3.861, 1.58, 11.312], [5.76, 3.618, 11.711], [0.499, 4.934, 15.994], [6.592, 1.416, 12.544], [6.185, 0.941, 16.738], [5.784, 6.36, 12.337], [3.714, 2.991, 15.178], [4.755, 9.79, 13.145], [7.94, 7.142, 15.702], [0.285, 8.876, 13.964]]}, "notes_on_the_results": {"known_limit": "Where our DFT code holds a lanthanide's 4f shell in the core, it uses pslibrary's PAW files with an added f projector. That projector was set by agreement with VASP, so a repeat in VASP isn't wholly independent. "}, "run_times": ["melt and quench of 2 cells with the learned potential PET-MAD, 64 runs (167 atoms): 2,151 to 5,577 s each on 4 vCPUs (AMD EPYC, Intel Xeon).", "r²SCAN relaxation in our DFT code, 128 runs (167 atoms): 138 to 775 s each on 16 vCPUs (AMD EPYC, Intel Xeon).", "HSE06 single point in our DFT code, 4 runs (167 atoms): 468 to 963 s each on 16 vCPUs (AMD EPYC, Intel Xeon)."]}